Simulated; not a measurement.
{"formula": "GdYCr2O8", "space_group": "I-4m2", "property": "band gap", "method": {"name": "HSE06, without phonons or spin–orbit coupling", "program": "dft", "known_error": "In our tests on 44 magnetic insulators of 3d metals, HSE06 missed the measured gap, mostly an edge of absorption, by 0.7 eV on average, and was usually too wide."}, "notes": ["Those differ slightly, which adds to the error of any difference between the runs, and can by itself fail a check.", "The least direct gap is taken within one spin.", "HSE06's band edges were sought on its k-mesh, at points where the ground state's bands lie at or near their edges, and where its own levels pointed to a narrower gap. So a place that symmetry doesn't fix is usually taken from those bands, and is only rough.", "HSE06 can hold up moments and open a false gap in a compound that is really a metal, as many with one d electron or a mixed valence are.", "HSE06 with spin–orbit coupling isn't set up here for magnets.", "Coordinates of k are in the reciprocal axes of the conventional cell.", "The remaining notes are on the crystal's structure and ground state.", "r²SCAN+U can choose the wrong magnetic order, or give one to a crystal that really has none."], "structure": {"cell": {"a": 7.154, "c": 6.272}, "sites": [["Gd", "2a", 0, 0, 0], ["Y", "2c", 0, 0.5, 0.25], ["Cr", "2b", 0, 0, 0.5], ["Cr", "2d", 0, 0.5, 0.75], ["O", "8i", 0.184, 0, 0.6712], ["O", "8i", 0.32, 0, 0.0754]], "relaxed_in": "r²SCAN+U (U = 1 eV on Cr)", "starting_structure": "a guess, made by putting other elements into another crystal's structure, and relaxing or resizing it with learned potentials"}, "values": {"band_gap_eV": 1.83, "gap_type": "indirect", "valence_top_at": "near k = (0.49, 0.49, 0.5)", "conduction_bottom_at": "Γ", "least_direct_gap_eV": 2.22, "least_direct_gap_at": "near k = (0.33, 0.33, 0)", "band_gap_with_spin_orbit_eV": null, "sizes_of_the_largest_moments_within_atomic_spheres_μB": {"Gd": 6.89, "Cr": 0.8}}, "ground_state": {"method": "r²SCAN+U", "program": "dft", "energy_above_hull_meV_per_atom": 4, "band_gap_eV": 0.34, "magnetic_order": "ferromagnetic"}, "notes_on_the_results": {"notes": ["Both edges belong to the majority spin.", "HSE06 was started in more than one way, since it can stay in whichever state of an open shell it begins with.", "The run that is given began from a filling of the orbitals that a search in PBEsol+U had found, with a U on the d or f orbitals in its semilocal first stage alone.", "It ends 2.2 meV per atom below the state that HSE06 reaches from r²SCAN+U's moments alone, on the same structure.", "Its orbitals have less symmetry than the structure, which wasn't relaxed in that state.", "A distortion would probably widen the gap, and an edge may lie at only some of the k-points that the structure makes equivalent."]}, "run_times": {"this_property": ["HSE06 single point with band energies (12 atoms, 45 k-points, bands at 7 k-points, spin-polarised): 37 s on 16 vCPUs (Intel Xeon).", "PBEsol+U single point (12 atoms, 3×3×3 k-mesh, spin-polarised): 29 s on 4 vCPUs (Intel Xeon).", "PBEsol+U search for the lowest filling of the orbitals (12 atoms, 3×3×3 k-mesh, spin-polarised, light settings): 3.8 min on 4 vCPUs (Intel Xeon).", "PBEsol+U single point (12 atoms, 3×3×3 k-mesh, spin-polarised): 9 s on 16 vCPUs (Intel Xeon).", "HSE06 single point with band energies, 2 runs (12 atoms, 45 k-points, spin-polarised): 3.0 min (bands at 7 k-points) and 4.8 min (bands at 1 k-point) on 16 vCPUs (Intel Xeon).", "Together these used 2.6 vCPU-hours."]}}